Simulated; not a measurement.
{"material": "amorphous Ge₁₇As₁₃Se₄₃Te₂₇", "family": "infrared chalcogenide glasses", "design": {"base": "Se", "second": "As", "second_percent": 13, "third": "Ge", "third_percent": 17, "fourth": "Te", "fourth_percent": 27}, "nominal_atomic_percent": {"As": 13.0, "Ge": 17.0, "Se": 43.0, "Te": 27.0}, "method": "One cell of this glass, which learned potentials quenched from the melt and DFT then relaxed. One cell's values scatter about the glass's. The melts were cooled under a load, which was chosen to bring six trial glasses near their measured densities. So fast a quench leaves more disorder than a real glass has, and the composition may really crystallise or unmix. VASP then calculated the cells in r²SCAN+rVV10 at one k-point, without spin. A cell counts as relaxed if no force is over 0.15 eV/Å. A learned potential proposes how the ions follow a strain or a field, and directions in which it slides are pinned. That can leave one cell's modulus a fifth too high. The moduli are Voigt's averages, an upper bound. Neighbours are counted within 0.4 Å of the sum of their covalent radii but not across four-membered rings, and their means are over the atoms. The mean bond length averages each kind of bond's median. The formation energy is from the elements' crystals and molecules, whose runs had their own cutoff and k-meshes, with no correction. The electrons' responses are plain r²SCAN's. The spectrum is of independent electrons on a finer mesh, with the empty bands raised by HSE06's shift. Tauc's line is fitted where α is 100,000 to 400,000 per cm. The index is at 1550 nm, from that spectrum alone. The index leaves out the defects' absorption, below the Tauc gap or under 0.25 eV in r²SCAN. A nearly gapless cell's index can be a fifth from the others'.", "check_against_measurements": {"summary": "Against measurements on chalcogenide films and glasses, this method's mean error, and its root-mean-square error in a change, were: density 3% low and 4% (32 cases, and 1 with no value); Young's modulus 14% low and 20% (32 cases); index 7% high and 11% (18 cases); dielectric constant κ 4% high and 24% (8 cases, and 2 with no value); Tauc gap 22% low and 29% (27 cases). Over amorphous materials of all sorts, they were 1% high and 2% for 50 bond lengths, and 1% high and 13% for 53 coordination numbers. Between like materials the Tauc gap did no better than predicting no change. There were too few cases to judge dielectric constant κ. No formation energy or thermal conductivity was compared.", "properties": {"density": {"bar": "met", "least_change_taken_as_resolved": "10%"}, "Young's modulus": {"bar": "missed, with an error in a change of 20%, against a bar of 13% and 44% for predicting no change", "least_change_taken_as_resolved": "22%"}, "refractive index": {"bar": "missed, with an error in a change of 11%, against a bar of 3.5% and 22% for predicting no change", "least_change_taken_as_resolved": "13%"}, "mean bond length": {"bar": "missed, with an error in a change of 2.7% among films, against a bar of 2% and 22% for predicting no change", "least_change_taken_as_resolved": "4%"}, "mean coordination number": {"bar": "missed, with an error in a change of 13% (15% among films), against a bar of 10% and 69% for predicting no change", "least_change_taken_as_resolved": "17%"}}, "failed": {"Tauc gap, between like materials": "an error in a change of 29%, against a bar of 9% and 24% for predicting no change"}}, "atoms_in_the_cell": {"As": 12, "Ge": 17, "Se": 42, "Te": 26}, "density_g_per_cm3": 4.703, "youngs_modulus_gpa": 17.053, "mean_coordination": 2.474, "mean_bond_length_angstrom": 2.489, "formation_energy_ev_per_atom": -0.075, "bulk_modulus_gpa": 13.663, "shear_modulus_gpa": 6.599, "failures": [], "structure_from_the_learned_potential": {"cubic_cell_side_angstrom": 14.617, "positions_angstrom": {"As": [[8.83, 8.157, 12.887], [13.502, 8.78, 8.779], [10.648, 14.547, 5.212], [1.133, 0.422, 4.249], [2.222, 13.363, 0.976], [12.526, 11.991, 2.814], [10.205, 10.818, 11.272], [3.32, 9.789, 0.722], [8.725, 9.882, 3.922], [12.539, 3.58, 4.179], [3.454, 14.184, 13.513], [5.123, 4.386, 10.203]], "Ge": [[13.078, 5.044, 9.505], [8.681, 2.408, 0.797], [8.772, 0.797, 10.112], [11.486, 5.454, 6.907], [5.767, 11.704, 2.818], [6.694, 0.539, 2.256], [3.613, 14.543, 4.275], [3.419, 5.685, 3.259], [6.501, 2.619, 8.032], [11.514, 9.113, 1.638], [6.159, 5.072, 0.865], [14.028, 14.041, 7.085], [10.207, 2.414, 12.35], [4.886, 7.34, 13.033], [13.563, 11.73, 10.076], [13.151, 4.56, 12.387], [13.038, 5.788, 1.23]], "Se": [[8.714, 10.571, 13.15], [11.756, 0.021, 7.356], [4.405, 1.094, 2.372], [3.207, 9.048, 13.022], [0.112, 13.712, 9.342], [10.785, 4.725, 12.435], [8.282, 2.109, 3.109], [11.083, 1.066, 10.611], [5.873, 7.415, 0.571], [12.367, 7.677, 14.513], [2.257, 4.19, 4.699], [11.294, 4.787, 2.467], [1.35, 11.173, 0.546], [7.926, 2.41, 11.656], [0.421, 9.869, 10.306], [11.032, 11.354, 0.98], [5.639, 4.765, 3.151], [6.897, 4.871, 8.596], [6.349, 9.591, 3.777], [13.821, 3.079, 10.654], [10.704, 1.562, 14.53], [0.745, 1.325, 6.431], [10.601, 3.673, 5.621], [10.393, 8.417, 11.052], [13.139, 9.701, 3.284], [11.024, 12.224, 4.721], [14.181, 4.178, 14.439], [5.045, 1.978, 9.8], [10.727, 5.157, 9.131], [12.22, 10.801, 8.342], [6.946, 1.01, 14.536], [5.373, 2.659, 5.973], [14.596, 6.509, 2.859], [13.749, 6.561, 11.236], [8.443, 4.736, 0.31], [3.817, 12.156, 4.12], [7.62, 13.146, 3.095], [13.867, 5.183, 7.28], [7.746, 13.32, 10.681], [3.38, 5.463, 13.051], [8.421, 1.263, 7.808], [5.235, 0.284, 5.991]], "Te": [[12.426, 11.873, 12.417], [4.999, 7.063, 6.32], [5.287, 11.514, 0.279], [1.972, 10.64, 6.933], [1.967, 6.269, 1.166], [14.447, 14.42, 0.776], [4.497, 12.987, 8.688], [1.262, 2.703, 2.846], [8.488, 11.747, 8.844], [6.238, 11.698, 7.054], [4.433, 8.826, 8.315], [14.3, 0.129, 12.662], [2.366, 12.571, 11.758], [9.332, 7.931, 2.305], [6.76, 7.593, 11.26], [2.043, 1.632, 12.734], [8.813, 8.67, 6.319], [3.277, 8.017, 4.367], [0.149, 12.169, 5.429], [11.456, 7.923, 6.011], [0.493, 8.368, 6.674], [12.29, 1.024, 3.455], [2.883, 4.796, 8.883], [4.553, 11.184, 10.834], [4.847, 3.502, 13.82], [2.595, 7.273, 9.902]]}}, "structure_relaxed_by_dft": {"cubic_cell_side_angstrom": 14.575, "positions_angstrom": {"As": [[8.774, 8.146, 12.799], [13.535, 8.692, 8.833], [10.595, 14.574, 5.273], [1.152, 0.467, 4.175], [2.204, 13.284, 1.012], [12.278, 11.982, 2.832], [10.202, 10.76, 11.129], [3.314, 9.757, 0.698], [8.707, 9.751, 3.974], [12.513, 3.523, 4.195], [3.449, 14.15, 13.5], [5.081, 4.436, 10.157]], "Ge": [[13.063, 4.998, 9.491], [8.695, 2.419, 0.772], [8.765, 0.785, 10.074], [11.437, 5.43, 6.908], [5.768, 11.645, 2.797], [6.676, 0.528, 2.224], [3.616, 14.492, 4.234], [3.436, 5.735, 3.28], [6.479, 2.601, 7.982], [11.459, 8.996, 1.667], [6.18, 5.067, 0.865], [14.031, 13.989, 7.002], [10.198, 2.422, 12.303], [4.841, 7.31, 12.957], [13.541, 11.729, 10.043], [13.166, 4.527, 12.381], [13.012, 5.729, 1.223]], "Se": [[8.659, 10.564, 12.99], [11.771, 14.573, 7.382], [4.393, 1.098, 2.311], [3.159, 9.013, 12.961], [0.19, 13.664, 9.239], [10.791, 4.726, 12.418], [8.264, 2.116, 3.082], [11.083, 1.098, 10.552], [5.868, 7.399, 0.529], [12.252, 7.577, 14.456], [2.214, 4.269, 4.719], [11.281, 4.689, 2.465], [1.323, 11.125, 0.471], [7.917, 2.417, 11.602], [0.455, 9.893, 10.326], [10.796, 11.194, 1.036], [5.635, 4.756, 3.151], [6.898, 4.854, 8.537], [6.309, 9.534, 3.782], [13.834, 3.037, 10.648], [10.718, 1.554, 14.473], [0.779, 1.341, 6.379], [10.571, 3.62, 5.632], [10.329, 8.332, 10.956], [13.086, 9.743, 3.26], [10.77, 12.229, 4.734], [14.144, 4.067, 14.443], [5.05, 1.999, 9.78], [10.701, 5.099, 9.142], [12.175, 10.677, 8.389], [6.967, 1.004, 14.467], [5.366, 2.629, 5.911], [14.549, 6.574, 2.812], [13.759, 6.528, 11.22], [8.461, 4.738, 0.261], [3.786, 12.102, 4.056], [7.604, 13.102, 3.091], [13.818, 5.132, 7.25], [7.77, 13.263, 10.655], [3.363, 5.421, 12.98], [8.363, 1.2, 7.76], [5.298, 0.239, 5.904]], "Te": [[12.354, 11.881, 12.358], [4.966, 7.123, 6.327], [5.294, 11.476, 0.249], [1.943, 10.63, 6.888], [1.991, 6.285, 1.169], [14.426, 14.419, 0.858], [4.527, 13.082, 8.658], [1.301, 2.769, 2.843], [8.486, 11.694, 8.788], [6.192, 11.67, 7.037], [4.317, 8.851, 8.344], [14.234, 0.242, 12.696], [2.356, 12.588, 11.724], [9.354, 7.733, 2.482], [6.708, 7.559, 11.182], [2.028, 1.683, 12.809], [8.729, 8.613, 6.405], [3.248, 8.066, 4.36], [0.177, 12.184, 5.273], [11.395, 7.95, 6.139], [0.507, 8.333, 6.682], [12.286, 0.955, 3.495], [2.863, 4.794, 8.797], [4.544, 11.229, 10.802], [4.93, 3.528, 13.731], [2.499, 7.23, 9.903]]}}, "run_times": ["melt and quench on a learned NEP in LAMMPS, and an anneal on PET-MAD-S 1.6, 6 runs (97 to 103 atoms): 610 to 1,033 s each on 4 vCPUs (AMD EPYC, Intel Xeon).", "r²SCAN+rVV10 relaxation in VASP, 6 runs (97 to 103 atoms): 513 to 2,252 s each on 16 vCPUs (AMD EPYC, Intel Xeon).", "r²SCAN response to a field in VASP, 4 runs (97 to 103 atoms): 2,709 to 4,899 s each on 16 vCPUs (AMD EPYC).", "r²SCAN+rVV10 force constants in VASP, 4 runs (97 to 103 atoms): 428 to 948 s each on 16 vCPUs (AMD EPYC).", "r²SCAN+rVV10 elastic constants in VASP, 6 runs (97 to 103 atoms): 828 to 1,832 s each on 16 vCPUs (AMD EPYC, Intel Xeon).", "HSE06 levels in VASP, 4 runs (97 to 103 atoms): 203 to 386 s each on 16 vCPUs (AMD EPYC).", "r²SCAN optical spectrum in VASP, 4 runs (97 to 103 atoms): 454 to 1,343 s each on 16 vCPUs (AMD EPYC)."]}